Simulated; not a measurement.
{"step": "Mo(CH3)* → Mo* + CH3*", "face": "Mo(110)", "about": "Part of a network of reactions for the thermal atomic layer deposition of Mo on itself. The slab was cut from the crystal at rev-vdW-DF2's lattice (a = 3.149 Å), and is 6.7 Å thick, with its lowest 50% of atoms held. In rev-vdW-DF2's tests of this slab with Cl, CO and an adatom, a finer k-mesh than the energies' moved an energy of adsorption by up to 0.03 eV (1.5%), a wider cell (where the site was the same) by 0.02 eV (0.8%), and more held layers by 0.02 eV (0.9%), where the percentages are of those energies' mean size. ", "method": "Plane-wave PAW DFT in our DFT code. rev-vdW-DF2 made the structures and vibrations, from starts that learned potentials proposed, and r²SCAN+rVV10, optB88-vdW and RPBE are single points on those structures. optB88-vdW is close kin to rev-vdW-DF2, so their agreement shows little, and RPBE has no dispersion, so it binds large fragments too weakly. A star marks what is adsorbed. Each fragment is alone in its cell on a clean face, where a film that grows is crowded and rough. Energies are electronic, with no zero-point energy unless they say so. The slab is Mo64, with its lowest 32 atoms held, in a cell of 1.12 nm² by 22.5 Å, with a dipole correction. Its k-mesh is 2×2 shifted for structures and 3×3 for energies, which are extrapolated from a Gaussian smearing of 0.2 eV. Each energy had a search for lower electronic states. rev-vdW-DF2's also tested for a magnet, and the other methods have spin only where it found one. Wavenumbers are with the slab held still, so by the reduced mass the stretch of a bond to one of its atoms is too low, by up to about half where that atom is much the lighter. Reactants and products are each at their lowest found, and apart, from runs that aren't among those timed here. Atoms count as bonded within 1.22 times the sum of their covalent radii plus 0.1 Å, and hollows of different stacking aren't told apart.", "search": "The learned potential PET-MAD began 18 scans and 40 guesses with the bonds half made, and refined the lowest, which it also tried at 24 other places. Another learned potential climbed from 32 copies of the lowest tops. DFT tried 4 of the lowest paths, and a lower one may exist. Moves between sites and conformers are taken to be faster than the step. One calculator jumped between all these structures, which is the likely cause of any warning on its trajectory's energy.", "known_errors": ["Against 15 barriers of small molecules on Ru, Rh, Ir and NiAl, derived from measurements (three are those of functionals that match molecular beams, one of them RPBE), the mean absolute error was 0.41 eV (46% of the mean size) in rev-vdW-DF2, 0.50 (55%) in r²SCAN+rVV10, 0.35 (39%) in optB88-vdW and 0.16 (18%) in RPBE. On average rev-vdW-DF2 put the 7 from the gas 0.56 eV (77%) too low, the 5 splittings on the surface 0.29 eV (31%) too low and the 3 recombinations 0.28 eV (22%) too high. In rev-vdW-DF2, 29 differences between them of over 0.2 eV (0.87 on average) were 58% off, and 86% had the right sign. So rev-vdW-DF2 missed our pass mark (0.2 eV and 25%, with differences under 50% off and 85% right in sign). RPBE met it. Trends between faces are barely tested. No measured case had a halogen, a precursor or a large ligand, or was on Mo or a silicide.", "In all 26 whole reactions that were checked against tabulated enthalpies (of metal halides, carbonyls and RuO₄), all four methods put the way from the gaseous precursor to the film too far uphill, by a mean 1.6 to 1.9 eV a molecule (47% to 57% of the mean size). Their spread doesn't show this error, and how it's shared among the steps is unknown.", "A random 162 steps were searched again on PET-MAD alone, about three times as hard and from another seed. In rev-vdW-DF2 its top was over 0.1 eV lower (about 14% of a typical barrier) in 24, and that much higher in 11. Only 10 of the lower ones were converged saddles that lead to the products, and those were at most 0.5 eV lower.", "As a test of the program alone, VASP made r²SCAN+rVV10 single points on the same structures for 1099 steps of smaller fragments without spin. Its barriers differed from our DFT code's by a mean 0.004 eV (0.6% of their mean size), and by at most 0.03."], "outcome": "The top is a saddle that was converged on DFT's forces, with a negative curvature along its mode. DFT relaxations from its two sides gave the structures before and after it. Those could stop at 0.05 eV/Å, so either may be a shelf and no true minimum.", "top_above_the_reactants_eV": {"rev-vdW-DF2": 0.05, "r²SCAN+rVV10": 0.03, "optB88-vdW": 0.04, "RPBE": 0.09, "range": "0.06 eV, of values near zero (0.02 eV without RPBE)"}, "reaction_energy_eV": {"rev-vdW-DF2": -0.47, "r²SCAN+rVV10": -0.52, "optB88-vdW": -0.43, "RPBE": -0.35, "range": "0.17 eV, 38% of their mean size (0.09 eV without RPBE)", "signs": "agree"}, "rates": {"about": "By transition-state theory, at kT/h over the highest in free energy of the top and the two sides, with no tunnelling, diffusion or count of equivalent paths. Where two fragments meet, a constant is per site, and is to be multiplied by both coverages. The adsorbate's atoms vibrate harmonically on a rigid slab, with imaginary modes and those under 50 cm⁻¹ raised to that, which understates the entropy of what is loosely bound.", "°C": [200, 300, 400], "forward": {"rev-vdW-DF2_zero_point_change_to_the_top_eV": 0.0, "rev-vdW-DF2_prefactor_over_the_top_at_300_°C_per_s": "2.5e+12", "log10_rate_constant_per_s": {"rev-vdW-DF2": [11.8, 11.9, 12.0], "r²SCAN+rVV10": [12.1, 12.1, 12.2], "optB88-vdW": [11.9, 12.0, 12.1], "RPBE": [11.4, 11.6, 11.7], "range": [0.7, 0.5, 0.5], "range_without_RPBE": [0.3, 0.2, 0.2]}}, "backward": {"rev-vdW-DF2_zero_point_change_to_the_top_eV": 0.0, "rev-vdW-DF2_prefactor_over_the_top_at_300_°C_per_s": "6.5e+12", "log10_rate_constant_per_s": {"rev-vdW-DF2": [7.2, 8.2, 8.9], "r²SCAN+rVV10": [6.9, 8.0, 8.7], "optB88-vdW": [7.7, 8.6, 9.3], "RPBE": [8.1, 8.9, 9.5], "range": [1.2, 0.9, 0.8], "range_without_RPBE": [0.8, 0.6, 0.6]}}}, "in_rev-vdW-DF2": {"apart": {"Mo(CH3)*": "Mo to 4 Mo; C to 1 Mo", "Mo*": "Mo to 4 Mo", "CH3*": "C to 3 Mo"}, "along_the_path": {"before": {"eV_against_the_top_on_the_structures_mesh": -0.02, "parting_Mo1–C2_Å": 2.45, "bonded": "Mo to 4 Mo; C to 1 Mo"}, "top": {"eV_against_the_top_on_the_structures_mesh": 0.0, "parting_Mo1–C2_Å": 2.57, "bonded": "Mo to 4 Mo; C to 1 Mo"}, "after": {"eV_against_the_top_on_the_structures_mesh": -0.46, "parting_Mo1–C2_Å": 4.02, "bonded": "Mo to 4 Mo; C to 3 Mo"}}, "at_the_top": {"bonds_to_the_slab_Å": {"Mo1–Mo(s)": [2.39, 2.42, 2.57, 3.13], "C2–Mo(s)": [2.27]}, "own_bonds_Å": {"Mo1–C2": 2.57, "C2–H3": 1.1, "C2–H4": 1.11, "Mo1–H5": 2.15, "C2–H5": 1.14}, "bader_charge_e": -0.38, "bader_charges_e": {"Mo1": 0.09, "C2": -0.4, "H3": 0.01, "H4": -0.01, "H5": -0.07}, "work_function_eV": {"clean": 4.84, "with_it": 4.38}, "d_band_centre_of_the_bonded_atoms_when_clean_eV": -0.21, "largest_move_of_a_slab_atom_Å": 0.14, "wavenumbers_cm-1": "53i 97 123 142 234 249 394 573 644 1221 1320 1380 2559 2798 2971", "structure_Å": "Mo1 0.00 0.00 1.83; C2 -2.21 1.22 2.30; H3 -2.10 2.22 2.75; H4 -3.27 0.91 2.45; H5 -1.71 0.50 3.03; Mo(s) -0.60 -1.45 0.03; Mo(s) -1.54 1.16 0.13; Mo(s) 2.15 -1.45 0.07; Mo(s) 1.21 1.12 0.05"}}, "run_times": ["a search for a fragment's poses with the learned potential PET-MAD (69 atoms): 114 s on 16 vCPUs (AMD EPYC).", "a search for a step's saddles with the learned potential PET-MAD (69 atoms): 646 s on 16 vCPUs (Intel Xeon).", "rev-vdW-DF2 search for a saddle and its ends in our DFT code, with the learned potential PET-MAD choosing the steps, 2 runs (69 atoms): 517 to 1,600 s each on 16 vCPUs (Intel Xeon).", "rev-vdW-DF2 relaxation of a slab in our DFT code (64 atoms): 29 s on 16 vCPUs (AMD EPYC).", "rev-vdW-DF2 single point on a slab in our DFT code, with a search for lower electronic states, 3 runs (64 to 69 atoms): 19 to 251 s each on 16 vCPUs (AMD EPYC).", "r²SCAN+rVV10 single point on a slab in our DFT code, with a search for lower electronic states, 2 runs (64 to 69 atoms): 123 to 290 s each on 16 vCPUs (AMD EPYC, Intel Xeon).", "optB88-vdW single point on a slab in our DFT code, with a search for lower electronic states, 2 runs (64 to 69 atoms): 37 to 58 s each on 16 vCPUs (AMD EPYC).", "RPBE single point on a slab in our DFT code, with a search for lower electronic states, 2 runs (64 to 69 atoms): 32 to 40 s each on 16 vCPUs (AMD EPYC).", "searches for saddles and their ends with a learned potential, and not DFT (69 atoms): 15 s on one shared H100.", "rev-vdW-DF2 force constants of an adsorbate by finite differences in our DFT code (69 atoms): 1,156 s on 16 vCPUs (Intel Xeon)."]}